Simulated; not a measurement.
{"formula": "Cu2PdSnSe4", "space_group": "I-42m", "property": "Bader charges", "method": {"name": "r²SCAN, with Bader's analysis of the density", "program": "our DFT code", "known_error": "In our tests on over 100 crystals, our DFT code's and VASP's mean charges of an element differed by 0.01 e in the median, and by about 0.3 e at most, in perchlorates, where our DFT code's match a calculation with all the electrons."}, "notes": ["A Bader charge is not an oxidation state: in a salt it's usually smaller, and in an alloy it also counts how the atoms share the space.", "Our own script averages the atoms' charges, and gives any maximum of the density on a bond between two like atoms of a non-metal or metalloid to those atoms.", "Electrons between the atoms, as in an electride, count as an atom's unless the density has a maximum there.", "The values leave out spin–orbit coupling."], "values": {"mean_charges_e": {"Cu": 0.45, "Pd": 0.12, "Sn": 1.14, "Se": -0.54}, "mean_basin_volumes_Å3": {"Cu": 14.9, "Pd": 21.9, "Sn": 22.6, "Se": 27.5}}, "structure": {"cell": {"a": 5.686, "c": 11.402}, "sites": [["Cu", "4d", 0, 0.5, 0.25], ["Pd", "2a", 0, 0, 0], ["Sn", "2b", 0, 0, 0.5], ["Se", "8i", 0.2396, 0.2396, 0.137]], "relaxed_in": "r²SCAN", "starting_structure": "a calculated one from the Alexandria database"}, "ground_state": {"method": "r²SCAN", "program": "our DFT code", "energy_above_hull_meV_per_atom": 97, "magnetic_order": "none"}, "run_times": {"this_property": ["Our DFT code, r²SCAN single point with Bader charges (8 atoms, 432 k-points): 45 s on 4 vCPUs (Intel Xeon)."]}}